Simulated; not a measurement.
{"fragment": "Ta(NH2)Cp", "formula": "TaC5H7N", "abbreviations": {"Cp": "cyclopentadienyl, C5H5"}, "face": "ε-TaN(10-11)", "about": "Part of a network of reactions for the thermal atomic layer deposition of TaN on itself. The slab was cut from the crystal at rev-vdW-DF2's lattice (a = 5.210, c = 2.913 Å), and is 9.2 Å thick, with its lowest 58% of atoms held and N outermost. In rev-vdW-DF2 it had the lowest surface energy of 12 endings with the film's own formula, of 4 low-index faces that aren't polar, each in its smallest cell. In rev-vdW-DF2's tests of this slab with Cl, CO and an adatom, a finer k-mesh than the energies' moved an energy of adsorption by up to 0.02 eV (0.7%), a wider cell (where the site was the same) by 0.006 eV (0.3%), and more held layers by 0.03 eV (1.1%), where the percentages are of those energies' mean size. Vibrations are taken on a rigid slab, so by the reduced mass the stretch of a bond to one of its N, other than H's, can be a quarter or more too low. The film is taken to be this form of the crystal, though it may grow in another, or be amorphous.", "method": "Plane-wave PAW DFT. rev-vdW-DF2 made the structures and vibrations, from starts that learned potentials proposed, and r²SCAN+rVV10, optB88-vdW and RPBE are single points on those structures. optB88-vdW is close kin to rev-vdW-DF2, so their agreement shows little, and RPBE has no dispersion, so it binds large fragments too weakly. A star marks what is adsorbed. Each fragment is alone in its cell on a clean face, where a film that grows is crowded and rough. Energies are electronic, with no zero-point energy unless they say so. The slab is Ta48N48, with its lowest 56 atoms held, in a cell of 1.12 nm² by 27.5 Å, with a dipole correction. Its k-mesh is 2×2 shifted for structures and 3×3 shifted for energies, which are extrapolated from a Gaussian smearing of 0.2 eV. Each energy had a search for lower electronic states. rev-vdW-DF2's also tested for a magnet, and the other methods have spin only where it found one. Free molecules and solids were relaxed in rev-vdW-DF2 too, in cells and meshes of their own, and each method has one cutoff for them and the slab. Atoms count as bonded within 1.22 times the sum of their covalent radii plus 0.1 Å, and hollows of different stacking aren't told apart. Wavenumbers are with the slab held still, so by the reduced mass the stretch of a bond to one of its atoms is too low, by up to about half where that atom is much the lighter.", "search": "The learned potential PET-MAD relaxed 112 starts, which were made by docking it at random sites. It then tried 96 changes to the lowest. Another learned potential relaxed 144 more starts. DFT relaxed 5 of the proposed structures.", "known_errors": ["Against 9 binding energies of H, O and small molecules on Ru, Rh and Ir, derived from measurements, the mean absolute error was 0.33 eV (29% of the mean size) in rev-vdW-DF2, 0.49 (43%) in r²SCAN+rVV10, 0.33 (29%) in optB88-vdW and 0.29 (25%) in RPBE. In rev-vdW-DF2, all of them were too strong. RPBE's error is mostly that of NH₃ and two alkanes, which it binds too weakly or not at all. In rev-vdW-DF2, 7 differences between them of over 0.2 eV (0.61 on average) were 25% off, and 100% had the right sign. So rev-vdW-DF2 missed our pass mark (0.2 eV and 25%, with differences under 50% off and 85% right in sign). Trends between faces are barely tested. No measured case had a halogen, a precursor or a large ligand, or was on Mo or a compound.", "In all 26 whole reactions that were checked against tabulated enthalpies (of metal halides, carbonyls and RuO₄), all four methods put the way from the gaseous precursor to the film too far uphill, by a mean 1.6 to 1.9 eV a molecule (47% to 57% of the mean size). Their spread doesn't show this error, and how it's shared among the steps is unknown.", "A random 75 early fragments were searched again, about three times as hard and from another seed. In rev-vdW-DF2 that found a state over 0.1 eV lower (3% of a mean formation energy) in 6 of them, by at most 0.8 eV. The larger ones among them had had about 50 to 65 starts on PET-MAD, where later ones have 112."], "first_starts_that_became_something_else_on_PET-MAD": {"TaH(cyclo[CCHCHCHCH])(NH2)*": 4, "Ta(Cp)* + NH2*": 2}, "formation_energy_eV": {"reaction": "Ta(solid) + 5 CH4(g) + NH3(g) → Ta(NH2)(Cp)* + 8 H2(g)", "rev-vdW-DF2": 2.38, "r²SCAN+rVV10": 2.84, "optB88-vdW": 2.3, "RPBE": 4.52, "range": "2.22 eV, 74% of their mean size (0.54 eV without RPBE)", "signs": "agree"}, "in_rev-vdW-DF2": {"bonded": "Ta to 2 N and 4 Ta; C to 1 Ta; N to 2 Ta", "bonds_to_the_slab_Å": {"Ta1–N(s)": [2.07, 2.13], "Ta1–Ta(s)": [2.82, 2.91, 3.01, 3.54], "C2–Ta(s)": [2.65], "N12–Ta(s)": [2.27, 2.3]}, "own_bonds_Å": {"Ta1–C2": 2.27, "Ta1–C4": 2.39, "C2–C4": 1.45, "Ta1–C6": 2.42, "C4–C6": 1.42, "Ta1–C8": 2.42, "C6–C8": 1.43, "Ta1–C10": 2.32, "C2–C10": 1.46, "C8–C10": 1.42, "Ta1–N12": 2.54}, "bader_charge_e": 0.12, "bader_charges_e": {"Ta1": 1.42, "C2": -0.3, "C4": -0.17, "C6": -0.16, "C8": -0.15, "C10": -0.18, "N12": -1.34}, "work_function_eV": {"clean": 4.28, "with_it": 3.56}, "d_band_centre_of_the_bonded_atoms_when_clean_eV": 0.92, "largest_move_of_a_slab_atom_Å": 0.14, "wavenumbers_cm-1": "50 71 94 124 136 153 234 299 324 343 348 354 570 575 592 671 734 756 780 786 799 819 859 877 930 971 1022 1043 1073 1208 1276 1347 1384 1390 1417 2942 3118 3139 3149 3153 3182 3392", "poses_and_their_eV_above_it_on_the_structures_mesh": [["Ta to 2 N and 4 Ta; C to 1 Ta; N to 2 Ta", 0.0], ["Ta to 1 N and 4 Ta; C to 1 Ta; H to 1 Ta; N to 1 Ta", 0.06], ["Ta to 1 N and 4 Ta; C to 1 Ta; H to 1 Ta; N to 1 Ta", 0.13], ["Ta to 2 N and 4 Ta; N to 1 Ta", 0.28]], "structure_Å": "Ta1 0.00 0.00 1.04; C2 2.00 -0.13 2.12; H3 3.06 -0.13 1.81; C4 1.32 0.97 2.79; H5 1.62 2.01 2.76; C6 0.15 0.45 3.41; H7 -0.59 1.04 3.95; C8 0.13 -0.96 3.25; H9 -0.64 -1.63 3.64; C10 1.25 -1.34 2.46; H11 1.58 -2.35 2.23; N12 -2.13 1.35 0.77; H13 -2.78 0.85 1.38; H14 -1.52 1.97 1.33; Ta(s) -1.77 0.31 -1.25; Ta(s) 0.21 2.96 -0.89; Ta(s) 0.24 -2.33 -0.86; N(s) 0.26 0.94 -0.85; Ta(s) 2.37 0.24 -0.48; N(s) -1.31 -1.32 0.14; Ta(s) -3.02 2.99 -0.53"}, "run_times": ["a search for a fragment's poses with the learned potential PET-MAD (110 atoms): 842 s on 16 vCPUs (AMD EPYC).", "relaxations with a learned potential, and not DFT (110 atoms): 34 s on one shared H100.", "rev-vdW-DF2 relaxation of a slab, 6 runs (96 to 110 atoms): 72 to 1,457 s each on 16 vCPUs (AMD EPYC, Intel Xeon).", "rev-vdW-DF2 single point on a slab, with a search for lower electronic states, 4 runs (96 to 110 atoms): 88 to 1,730 s each on 16 vCPUs (AMD EPYC, Intel Xeon).", "r²SCAN+rVV10 single point on a slab, with a search for lower electronic states, 2 runs (96 to 110 atoms): 280 to 380 s each on 16 vCPUs (AMD EPYC).", "optB88-vdW single point on a slab, with a search for lower electronic states, 2 runs (96 to 110 atoms): 127 to 150 s each on 16 vCPUs (Intel Xeon).", "RPBE single point on a slab, with a search for lower electronic states, 2 runs (96 to 110 atoms): 103 to 143 s each on 16 vCPUs (Intel Xeon).", "rev-vdW-DF2 force constants of an adsorbate by finite differences in the DFT code, 3 runs (110 atoms): 1,225 to 1,270 s each on 16 vCPUs (AMD EPYC, Intel Xeon)."]}